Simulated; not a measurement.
{"formula": "La3Ag2In2", "space_group": "C2/m", "property": "electric field gradients and quadrupole couplings", "method": {"name": "r²SCAN", "program": "dft", "known_error": "In our tests on 74 crystals, 83 quadrupole couplings of various elements lay typically 10% from the measured ones, and within 25% four times in five, though small ones can be far off."}, "notes": ["The gradients are for atoms at rest. Vzz is the tensor's principal value of largest size. A coupling is the size of eQVzz/h, for the isotope's tabulated quadrupole moment Q (Stone, IAEA, INDC(NDS)-0833, 2021). A site's number counts its element's sites in the structure's order.", "Spin–orbit coupling is left out, which can move the gradients at and beside In. In our tests it moved some heavy elements' by next to nothing, and Bi's in Bi₂Se₃ by over half."], "caution": "Some of these results are doubtful; see the notes after them.", "values": {"sites": {"La1": {"Vzz_1e21_V_per_m2": 4.74, "asymmetry": 0.09, "isotope": "139La", "quadrupole_coupling_size_MHz": 23.6, "highest_NQR_line_MHz": 5.05}, "La2": {"Vzz_1e21_V_per_m2": 4.73, "asymmetry": 0.79, "isotope": "139La", "quadrupole_coupling_size_MHz": 23.6, "highest_NQR_line_MHz": 4.71}, "Ag": {"Vzz_1e21_V_per_m2": 15.1, "asymmetry": 0.21}, "In": {"Vzz_1e21_V_per_m2": 8.6, "asymmetry": 0.35, "Vzz_axis": "towards a neighbouring In", "isotope": "115In", "quadrupole_coupling_size_MHz": 161, "highest_NQR_line_MHz": 26.5}}}, "structure": {"cell": {"a": 11.739, "b": 4.778, "c": 7.759, "beta": 107.51}, "sites": [["La", "2a", 0, 0, 0], ["La", "4i", 0.1696, 0, 0.6438], ["Ag", "4i", 0.313, 0, 0.064], ["In", "4i", 0.4577, 0, 0.6648]], "relaxed_in": "r²SCAN", "starting_structure": "a calculated one from the Alexandria database"}, "ground_state": {"method": "r²SCAN", "program": "dft", "energy_above_hull_meV_per_atom": 40, "magnetic_order": "none"}, "notes_on_the_results": {"notes": ["By Löwdin's projections, In's p orbital along the axis of Vzz holds 0.75 electrons, and the two across it 0.90 each on average. These counts move charge from anions to cations, so they compare only between sites with like neighbours, and to about 0.03 electron. In our tests an imbalance of under 0.2 electron followed the gradient poorly.", "At La1, La2 and Ag, a coarser mesh of k-points may change the gradient by up to a quarter, or by 0.04 × 10²¹ V/m² where it is small."]}, "run_times": {"this_property": ["r²SCAN single point with electric field gradients, 2 runs (7 atoms): 19 s (972 k-points) and 35 s (1,944 k-points) on 16 vCPUs (AMD EPYC).", "r²SCAN single point (7 atoms, 480 k-points): 17 s on 16 vCPUs (AMD EPYC).", "Together these used 19 vCPU-minutes."]}}